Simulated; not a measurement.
{"formula": "Hf2Zr2Ti3", "space_group": "C2/m", "property": "Bader charges", "method": {"name": "r²SCAN, with Bader's analysis of the density", "program": "our DFT code", "known_error": "In our tests on over 100 crystals, our DFT code's and VASP's mean charges of an element differed by 0.01 e in the median, and by about 0.3 e at most, in perchlorates, where our DFT code's match a calculation with all the electrons."}, "notes": ["Sites are numbered by element in the order of the structure's list, and are given only where an element's atoms differ by 0.05 e or more.", "A Bader charge is not an oxidation state: in a salt it's usually smaller, and in an alloy it also counts how the atoms share the space.", "Our own script averages the atoms' charges, and gives any maximum of the density on a bond between two like atoms of a non-metal or metalloid to those atoms.", "Electrons between the atoms, as in an electride, count as an atom's unless the density has a maximum there.", "The values leave out spin–orbit coupling."], "structure": {"cell": {"a": 14.163, "b": 3.024, "c": 7.634, "beta": 119.26}, "sites": [["Hf", "4i", 0.3567, 0, 0.1484], ["Zr", "4i", 0.0789, 0, 0.4309], ["Ti", "2a", 0, 0, 0], ["Ti", "4i", 0.2969, 0, 0.729]], "relaxed_in": "r²SCAN", "starting_structure": "a calculated one from the Alexandria database"}, "values": {"mean_charges_e": {"Hf": -0.05, "Zr": -0.4, "Ti": 0.3}, "charges_of_unlike_sites_e": {"Ti1": 0.52, "Ti2": 0.19}, "mean_basin_volumes_Å3": {"Hf": 22.4, "Zr": 23.7, "Ti": 16.8}}, "ground_state": {"method": "r²SCAN", "program": "our DFT code", "energy_above_hull_meV_per_atom": 112, "magnetic_order": "none"}, "run_times": {"this_property": ["Our DFT code, r²SCAN single point with Bader charges (7 atoms, 640 k-points): 22 s on 16 vCPUs (Intel Xeon)."]}}